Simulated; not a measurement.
{"fragment": "SiH", "formula": "SiH", "face": "Rh(100)", "about": "Part of a network of reactions for the thermal atomic layer deposition of Rh on itself. The slab was cut from the crystal at rev-vdW-DF2's lattice (a = 3.811 Å), and is 7.6 Å thick, with its lowest 60% of atoms held. In rev-vdW-DF2 its surface energy is 14% above that of the lowest face that was tried, (111). In rev-vdW-DF2's tests of this slab with Cl, CO and an adatom, a finer k-mesh than the energies' moved an energy of adsorption by up to 0.01 eV (0.6%), a wider cell (where the site was the same) by 0.007 eV (0.4%), and more held layers by 0.02 eV (1.1%), where the percentages are of those energies' mean size.", "method": "Plane-wave PAW DFT. rev-vdW-DF2 made the structures and vibrations, from starts that learned potentials proposed, and r²SCAN+rVV10, optB88-vdW and RPBE are single points on those structures. optB88-vdW is close kin to rev-vdW-DF2, so their agreement shows little, and RPBE has no dispersion, so it binds large fragments too weakly. A star marks what is adsorbed. Each fragment is alone in its cell on a clean face, where a film that grows is crowded and rough. Energies are electronic, with no zero-point energy unless they say so. The slab is Rh80, with its lowest 48 atoms held, in a cell of 1.16 nm² by 22.5 Å, with a dipole correction. Its k-mesh is 2×2 shifted for structures and 3×3 for energies, which are extrapolated from a Gaussian smearing of 0.2 eV. Each energy had a search for lower electronic states. rev-vdW-DF2's also tested for a magnet, and the other methods have spin only where it found one. Free molecules and solids were relaxed in rev-vdW-DF2 too, in cells and meshes of their own, and each method has one cutoff for them and the slab. Atoms count as bonded within 1.22 times the sum of their covalent radii plus 0.1 Å, and hollows of different stacking aren't told apart. Wavenumbers are with the slab held still, so by the reduced mass the stretch of a bond to one of its atoms is too low, by up to about half where that atom is much the lighter.", "search": "The learned potential PET-MAD relaxed 32 starts, which were made by docking it at random sites. It then tried 16 changes to the lowest. Another learned potential relaxed 48 more starts. DFT relaxed 1 of the proposed structures.", "known_errors": ["Against 9 binding energies of H, O and small molecules on Ru, Rh and Ir, derived from measurements, the mean absolute error was 0.33 eV (29% of the mean size) in rev-vdW-DF2, 0.49 (43%) in r²SCAN+rVV10, 0.33 (29%) in optB88-vdW and 0.29 (25%) in RPBE. In rev-vdW-DF2, all of them were too strong. RPBE's error is mostly that of NH₃ and two alkanes, which it binds too weakly or not at all. In rev-vdW-DF2, 7 differences between them of over 0.2 eV (0.61 on average) were 25% off, and 100% had the right sign. So rev-vdW-DF2 missed our pass mark (0.2 eV and 25%, with differences under 50% off and 85% right in sign). Trends between faces are barely tested. No measured case had a halogen, a precursor or a large ligand, or was on Mo or a compound.", "A random 75 early fragments were searched again, about three times as hard and from another seed. In rev-vdW-DF2 that found a state over 0.1 eV lower (3% of a mean formation energy) in 6 of them, by at most 0.8 eV. The larger ones among them had had about 50 to 65 starts on PET-MAD, where later ones have 112."], "first_starts_that_became_something_else_on_PET-MAD": {"H* + Si*": 21}, "formation_energy_eV": {"reaction": "SiH4(g) → SiH* + 1.5 H2(g)", "rev-vdW-DF2": -2.55, "r²SCAN+rVV10": -2.79, "optB88-vdW": -2.4, "RPBE": -2.11, "range": "0.68 eV, 28% of their mean size (0.39 eV without RPBE)", "signs": "agree"}, "in_rev-vdW-DF2": {"bonded": "Si to 4 Rh", "bonds_to_the_slab_Å": {"Si1–Rh(s)": [2.39, 2.39, 2.39, 2.39]}, "own_bonds_Å": {"Si1–H2": 1.5}, "bader_charge_e": 0.68, "bader_charges_e": {"Si1": 1.29, "H2": -0.61}, "work_function_eV": {"clean": 5.37, "with_it": 5.34}, "d_band_centre_of_the_bonded_atoms_when_clean_eV": -1.69, "largest_move_of_a_slab_atom_Å": 0.05, "wavenumbers_cm-1": "243 243 322 485 486 2075", "structure_Å": "Si1 0.00 0.00 1.45; H2 0.00 0.00 2.95; Rh(s) -1.37 1.37 0.04; Rh(s) -1.37 -1.37 0.04; Rh(s) 1.37 1.37 0.04; Rh(s) 1.37 -1.37 0.04"}, "run_times": ["a search for a fragment's poses with the learned potential PET-MAD (82 atoms): 148 s on 16 vCPUs (AMD EPYC).", "relaxations with a learned potential, and not DFT (82 atoms): 8 s on one shared H100.", "rev-vdW-DF2 relaxation of a slab, 2 runs (80 to 82 atoms): 67 to 85 s each on 16 vCPUs (AMD EPYC, Intel Xeon).", "rev-vdW-DF2 single point on a slab, with a search for lower electronic states, 3 runs (80 to 82 atoms): 26 to 531 s each on 16 vCPUs (AMD EPYC).", "r²SCAN+rVV10 single point on a slab, with a search for lower electronic states, 2 runs (80 to 82 atoms): 200 to 309 s each on 16 vCPUs (AMD EPYC, Intel Xeon).", "optB88-vdW single point on a slab, with a search for lower electronic states, 2 runs (80 to 82 atoms): 98 to 169 s each on 16 vCPUs (Intel Xeon).", "RPBE single point on a slab, with a search for lower electronic states, 2 runs (80 to 82 atoms): 41 to 112 s each on 16 vCPUs (AMD EPYC, Intel Xeon).", "rev-vdW-DF2 force constants of an adsorbate by finite differences in the DFT code (82 atoms): 669 s on 16 vCPUs (Intel Xeon)."]}